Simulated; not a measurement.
{"formula": "LaTi2Al20", "space_group": "Fd-3m", "property": "sound speeds, the Debye temperature, and rough estimates of the thermal conductivity", "method": {"name": "Christoffel's equation for sound, starting from the crystal as relaxed in optB88-vdW", "program": "VASP 6.6.1", "run_in": "optB88-vdW", "by_quantity": ["Debye temperature, longitudinal speed of sound, transverse speed of sound: optB88-vdW, from the elastic constants"], "in_general": "The elastic constants, from strained cells in the ground state's own method, give the speeds and the Debye temperature. Cahill's model gives the conductivity of a glass, and Slack's formula a rough one for the crystal, with no scattering calculated and the anharmonicity guessed from Poisson's ratio. In our test on 51 measured crystals, with r²SCAN's elastic constants, Slack's was typically off by a factor of 2.6, either way. The ground state's own program gives the stresses. Our own scripts fit the elastic constants to them, and apply the published formulas."}, "values": {"longitudinal_sound_speed_of_a_polycrystal_in_km/s": 7.02, "shear_sound_speed_of_a_polycrystal_in_km/s": 4.26, "Debye_mean_of_the_sound_speeds_in_km/s": 4.7, "highest_sound_speed_in_any_direction_in_km/s": 7.16, "lowest_sound_speed_in_any_direction_in_km/s": 4.01, "acoustic_impedance_of_a_polycrystal_in_MRayl": 22.4, "Debye_temperature_from_the_elastic_constants_in_K": 539, "least_lattice_thermal_conductivity_at_300_K_by_Cahill's_model_in_W/(m_K)": 1.07, "lattice_thermal_conductivity_at_300_K_by_Slack's_formula_in_W/(m_K)": null}, "structure": {"origin_choice": 2, "cell": {"a": 14.775}, "sites": [["La", "8a", 0.125, 0.125, 0.125], ["Ti", "16d", 0.5, 0.5, 0.5], ["Al", "16c", 0, 0, 0], ["Al", "48f", 0.4861, 0.125, 0.125], ["Al", "96g", 0.0591, 0.0591, 0.3251]], "relaxed_in": "optB88-vdW", "starting_structure": "a measured one from the Crystallography Open Database"}, "notes_on_the_results": {"notes": ["Sound, from the elastic constants by VASP's optB88-vdW: in a polycrystal 7.02 km/s lengthwise and 4.26 in shear, from a bulk modulus of 79.9 GPa, a shear modulus of 57.8 GPa and a density of 3.19 g/cm³. Its acoustic impedance is 22.4 MRayl.", "The three waves' speeds in km/s are 6.82, 4.43 and 4.43 along a. Over all directions they range from 4.01 to 7.16.", "Debye temperature: 539 K, from a mean speed of 4.70 km/s, which is over the single crystal's directions and weights the slowest waves most.", "Cahill's model gives 1.07 W/(m K) at 300 K for the conductivity that its lattice would have as a glass, which is roughly the least that it could have.", "In optB88-vdW it is a metal, whose electrons carry and scatter heat, so Slack's estimate is left out."]}, "run_times": {"this_calculation": ["The learned potential PET-OMat, finite-difference Hessian to precondition DFT's relaxation, 2 runs (46 atoms): 12 s each on 4 vCPUs (Intel Xeon).", "VASP, optB88-vdW relaxation in a fixed cell for the elastic constants, 2 runs (46 atoms, 6×6×6 k-mesh, 3 steps): 34 to 45 min each on 32 vCPUs.", "Together these used 42 vCPU-hours."]}}